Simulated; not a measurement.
{"material": "amorphous Zr₅₁Ti₂₈La₂₁ oxide", "family": "optical oxide films and glasses", "design": {"base": "Zr", "second": "Ti", "second_percent": 28, "third": "La", "third_percent": 21, "fourth": null, "fourth_percent": 0}, "nominal_atomic_percent": {"La": 7.25, "O": 65.46, "Ti": 9.67, "Zr": 17.62}, "method": "One cell of this glass, which learned potentials quenched from the melt and DFT then relaxed. One cell's values scatter about the glass's. Springs kept the hot anions from pairing. So fast a quench leaves more disorder than a real glass has, and the composition may really crystallise or unmix. VASP then calculated the cells in r²SCAN+rVV10 at one k-point, without spin. A cell counts as relaxed if no force is over 0.15 eV/Å. A learned potential proposes how the ions follow a strain or a field, and directions in which it slides are pinned. That can leave one cell's modulus a fifth too high. The moduli are Voigt's averages, an upper bound. Neighbours are counted within 1.32 times the cation's usual distance to its three nearest anions, and their means are over the cations. The mean bond length averages each kind of bond's median. The formation energy is from the elements' crystals and molecules, whose runs had their own cutoff and k-meshes, with no correction. The electrons' responses are plain r²SCAN's. The spectrum is of independent electrons on a finer mesh, with the empty bands raised by HSE06's shift. Tauc's line is fitted where α is 30,000 to 200,000 per cm, and no gap is given where it ends well below the cells' lowest transitions. The index is at 633 nm, from ε∞ in a finite field, with that spectrum's dispersion.", "check_against_measurements": {"summary": "Against measurements on dense films and bulk glasses of oxides and oxynitrides, this method's mean error, and its root-mean-square error in a change, were: density 1% low and 5% (45 cases); Young's modulus 18% low and 21% (29 cases); index 1% high and 3% (34 cases); dielectric constant κ 3% low and 37% (76 cases); Tauc gap 13% low and 23% (31 cases, and 1 with no value). Over amorphous materials of all sorts, they were 1% high and 2% for 50 bond lengths, and 1% high and 13% for 53 coordination numbers. No formation energy or thermal conductivity was compared.", "properties": {"density": {"bar": "met", "least_change_taken_as_resolved": "12%"}, "Young's modulus": {"bar": "missed, with an error in a change of 21% (23% among films), against a bar of 11% and 64% for predicting no change", "least_change_taken_as_resolved": "26%"}, "refractive index": {"bar": "missed, with an error in a change of 4.1% among films, against a bar of 3.5% and 19% for predicting no change", "least_change_taken_as_resolved": "7%"}, "dielectric constant κ": {"bar": "missed, with an error in a change of 37% (45% among films), against a bar of 15% and 90% for predicting no change", "least_change_taken_as_resolved": "57%"}, "Tauc gap": {"bar": "missed, with an error in a change of 23%, against a bar of 9% and 39% for predicting no change", "least_change_taken_as_resolved": "26%"}, "mean bond length": {"bar": "missed, with an error in a change of 2.7% among films, against a bar of 2% and 22% for predicting no change", "least_change_taken_as_resolved": "4%"}, "mean coordination number": {"bar": "missed, with an error in a change of 13% (15% among films), against a bar of 10% and 69% for predicting no change", "least_change_taken_as_resolved": "17%"}}}, "known_limit": "In the comparison with measurements, five of nine films with much La or Zr had a calculated κ of 1.6 to 1.8 times the measured one, though two of LaLuO₃ had a third too little. So a rise in κ that comes from adding either may not be real.", "atoms_in_the_cell": {"La": 6, "O": 65, "Ti": 10, "Zr": 18}, "density_g_per_cm3": 5.067, "youngs_modulus_gpa": 115.432, "mean_coordination": 6.235, "mean_bond_length_angstrom": 2.162, "formation_energy_ev_per_atom": -3.588, "bulk_modulus_gpa": 102.448, "shear_modulus_gpa": 43.984, "failures": [], "structure_from_the_learned_potential": {"cubic_cell_side_angstrom": 10.949, "positions_angstrom": {"La": [[6.515, 5.078, 4.66], [5.935, 8.217, 7.085], [4.102, 3.038, 7.614], [8.695, 1.832, 0.352], [2.746, 10.697, 1.436], [0.883, 2.042, 5.992]], "O": [[4.271, 8.327, 8.853], [6.016, 6.265, 8.728], [7.754, 5.533, 2.564], [7.727, 2.613, 2.703], [9.332, 10.518, 2.953], [8.148, 5.885, 10.401], [5.46, 9.404, 5.042], [1.928, 7.106, 9.368], [0.405, 7.735, 7.296], [3.26, 5.574, 7.554], [1.892, 1.206, 3.364], [5.114, 3.938, 2.842], [0.085, 10.68, 5.223], [9.736, 2.535, 7.3], [7.328, 8.765, 1.187], [7.319, 8.655, 8.961], [7.83, 0.94, 8.998], [10.777, 2.402, 9.988], [5.448, 1.597, 3.826], [0.497, 8.237, 0.252], [2.161, 1.277, 8.093], [10.36, 8.165, 4.943], [4.84, 6.757, 5.467], [0.671, 10.026, 2.173], [0.597, 5.636, 1.747], [2.754, 3.949, 1.489], [4.328, 1.472, 9.559], [6.028, 3.084, 0.374], [3.956, 4.167, 9.837], [0.77, 4.969, 10.178], [10.034, 5.492, 7.96], [4.668, 9.58, 2.41], [6.677, 0.628, 1.321], [8.534, 9.711, 6.809], [10.784, 10.744, 8.644], [1.094, 5.82, 5.914], [4.512, 4.025, 5.381], [4.681, 10.08, 10.764], [7.753, 8.195, 4.038], [9.791, 8.263, 9.251], [5.357, 5.913, 0.238], [10.13, 1.983, 4.262], [1.951, 10.371, 10.118], [7.8, 3.286, 5.574], [9.292, 10.475, 10.91], [3.202, 6.271, 3.476], [3.511, 1.373, 5.53], [8.099, 6.662, 6.653], [9.767, 3.935, 1.334], [2.105, 1.96, 10.899], [6.244, 3.782, 8.253], [7.634, 0.489, 4.974], [5.613, 6.897, 2.778], [1.062, 3.708, 7.802], [2.106, 3.665, 4.701], [8.472, 3.518, 9.398], [5.025, 10.41, 7.371], [9.394, 7.327, 1.966], [10.876, 1.671, 1.584], [2.163, 9.571, 7.571], [5.948, 1.748, 6.851], [3.026, 6.74, 0.58], [9.752, 5.287, 4.23], [4.136, 1.702, 1.684], [2.563, 8.723, 4.565]], "Ti": [[8.32, 2.065, 4.344], [1.099, 1.016, 9.453], [7.457, 7.395, 2.449], [1.233, 6.561, 0.302], [3.933, 2.629, 10.866], [0.104, 0.687, 3.066], [5.974, 2.248, 2.109], [5.914, 9.954, 1.106], [10.243, 3.635, 8.624], [9.639, 5.438, 2.396]], "Zr": [[1.251, 5.754, 7.994], [9.892, 9.244, 1.371], [0.807, 3.539, 0.783], [4.386, 8.131, 3.942], [8.714, 10.111, 8.803], [4.145, 5.472, 1.833], [0.788, 8.87, 9.069], [6.599, 4.67, 10.061], [3.04, 5.45, 5.32], [5.369, 0.434, 5.514], [1.153, 9.09, 5.842], [8.386, 6.905, 8.785], [8.925, 9.709, 4.862], [9.999, 6.419, 5.844], [3.529, 2.542, 3.795], [4.117, 6.489, 9.546], [3.79, 10.362, 8.848], [7.612, 2.46, 7.666]]}}, "structure_relaxed_by_dft": {"cubic_cell_side_angstrom": 10.939, "positions_angstrom": {"La": [[6.518, 5.089, 4.668], [5.94, 8.222, 7.08], [4.07, 3.035, 7.604], [8.672, 1.837, 0.349], [2.747, 10.683, 1.427], [0.895, 2.015, 5.974]], "O": [[4.259, 8.319, 8.837], [6.031, 6.263, 8.722], [7.751, 5.51, 2.554], [7.724, 2.59, 2.703], [9.317, 10.506, 2.95], [8.149, 5.885, 10.413], [5.494, 9.406, 5.021], [1.926, 7.102, 9.362], [0.373, 7.72, 7.309], [3.256, 5.565, 7.549], [1.883, 1.224, 3.362], [5.12, 3.936, 2.824], [0.085, 10.66, 5.217], [9.725, 2.512, 7.285], [7.361, 8.765, 1.191], [7.304, 8.661, 8.985], [7.807, 0.944, 8.994], [10.768, 2.403, 9.969], [5.433, 1.6, 3.819], [0.498, 8.224, 0.26], [2.171, 1.254, 8.09], [10.348, 8.157, 4.945], [4.848, 6.759, 5.469], [0.668, 10.018, 2.171], [0.607, 5.604, 1.741], [2.762, 3.939, 1.487], [4.324, 1.474, 9.553], [6.023, 3.082, 0.371], [3.937, 4.172, 9.827], [0.776, 4.967, 10.16], [10.017, 5.472, 7.938], [4.667, 9.576, 2.389], [6.667, 0.622, 1.315], [8.508, 9.707, 6.809], [10.775, 10.731, 8.628], [1.1, 5.853, 5.908], [4.509, 4.025, 5.359], [4.679, 10.074, 10.743], [7.755, 8.152, 4.033], [9.77, 8.255, 9.263], [5.357, 5.909, 0.232], [10.127, 1.981, 4.259], [1.944, 10.358, 10.117], [7.782, 3.296, 5.58], [9.299, 10.484, 10.902], [3.211, 6.271, 3.471], [3.49, 1.378, 5.524], [8.076, 6.669, 6.649], [9.755, 3.926, 1.326], [2.101, 1.954, 10.888], [6.221, 3.78, 8.253], [7.637, 0.502, 4.978], [5.618, 6.882, 2.764], [1.066, 3.694, 7.782], [2.099, 3.679, 4.72], [8.465, 3.521, 9.384], [5.008, 10.411, 7.353], [9.399, 7.299, 1.972], [10.863, 1.667, 1.573], [2.149, 9.545, 7.563], [5.927, 1.754, 6.845], [3.03, 6.742, 0.58], [9.738, 5.271, 4.235], [4.132, 1.705, 1.679], [2.59, 8.72, 4.571]], "Ti": [[8.322, 2.075, 4.35], [1.089, 1.012, 9.446], [7.465, 7.373, 2.436], [1.236, 6.551, 0.305], [3.932, 2.631, 10.853], [0.102, 0.683, 3.052], [5.961, 2.253, 2.112], [5.921, 9.938, 1.086], [10.228, 3.622, 8.596], [9.635, 5.418, 2.397]], "Zr": [[1.243, 5.75, 7.992], [9.869, 9.226, 1.367], [0.805, 3.531, 0.779], [4.406, 8.136, 3.935], [8.699, 10.104, 8.811], [4.146, 5.476, 1.834], [0.773, 8.853, 9.068], [6.601, 4.665, 10.054], [3.038, 5.466, 5.323], [5.358, 0.441, 5.505], [1.149, 9.062, 5.833], [8.363, 6.899, 8.785], [8.911, 9.695, 4.86], [9.976, 6.408, 5.848], [3.52, 2.556, 3.786], [4.117, 6.477, 9.534], [3.775, 10.346, 8.833], [7.591, 2.458, 7.659]]}}, "run_times": ["melt and quench on the learned potential PET-MAD-S 1.6 (with VASP's single points, to correct its pressure), 6 runs (98 to 104 atoms): 9,499 to 21,138 s each on 4 vCPUs (AMD EPYC).", "r²SCAN+rVV10 relaxation in VASP, 6 runs (98 to 104 atoms): 592 to 2,734 s each on 16 vCPUs (AMD EPYC, Intel Xeon).", "r²SCAN response to a field in VASP, 4 runs (98 to 104 atoms): 2,770 to 6,622 s each on 16 vCPUs (AMD EPYC).", "r²SCAN+rVV10 force constants in VASP, 4 runs (98 to 104 atoms): 723 to 1,391 s each on 16 vCPUs (AMD EPYC, Intel Xeon).", "r²SCAN+rVV10 elastic constants in VASP, 6 runs (98 to 104 atoms): 1,181 to 2,900 s each on 16 vCPUs (AMD EPYC).", "HSE06 levels in VASP, 4 runs (98 to 104 atoms): 234 to 763 s each on 16 vCPUs (AMD EPYC, Intel Xeon).", "r²SCAN optical spectrum in VASP, 4 runs (98 to 104 atoms): 1,167 to 1,685 s each on 16 vCPUs (AMD EPYC)."]}